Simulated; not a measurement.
{"title": "AsH₃(g) → AsH₂* + H*, at two bonded surface atoms (bare In and bare P) on InP(111)A-2×2", "sort": "dissociative adsorption", "process": "epitaxy on InP from the vapour, or its doping, pretreatment or contamination", "equation": "AsH₃(g) → AsH₂* + H*", "surface": "InP(111)A-2×2: one In vacancy in each 2×2 unit. It is clean. The site is two bonded surface atoms (In and P), which are bare. In the equation, * marks a group on the surface.", "molecules": ["arsine"], "series": [{"series": "dissociative adsorption, as the face changes (reaction: AsH₃(g) → AsH₂* + H*; crystal: InP; cover of the other sites: none)", "what_changes": "the face", "here": "(111)A-2×2, at two bonded surface atoms (bare In and bare P)"}, {"series": "dissociative adsorption, as the crystal changes (reaction: AsH₃(g) → AsH₂* + H*; face: (111)A-2×2; cover of the other sites: none; site: two bonded surface atoms)", "what_changes": "the crystal", "here": "InP, at two bonded surface atoms (bare In and bare P)"}, {"series": "dissociative adsorption, as the reaction changes (crystal: InP; face: (111)A-2×2; cover of the other sites: none; at two bonded surface atoms (bare In and bare P))", "what_changes": "the reaction", "here": "AsH₃(g) → AsH₂* + H*"}], "method": {"slab": "The slab has 8 atomic layers, and was built at the bulk's r²SCAN+rVV10 lattice constants. Its lowest two layers are held, as is the underside's ending of H on three dangling bonds in four. The top's reconstruction and cover were chosen, and weren't tested against others. For this record DFT relaxed all but the 33 held atoms of the slab's 102 (In₄₅P₄₈H₉), in a periodic cell of 14.42 by 14.42 Å at 60° (1.80 nm²) that is 30 Å high.", "dft": "Plane-wave PAW DFT in our DFT code, with a cutoff of 510 eV (around which the plane waves fade out), a 2×2 mesh of k-points shifted from Γ by 0.5 and 0.5 of a step, Gaussian smearing of 0.02 eV and a dipole correction. Each gas is one molecule in a box, at the same cutoff. Structures were converged on r²SCAN+rVV10's own forces, to 0.03 eV/Å unless a doubt says otherwise, by our optimiser, in which a learned potential only chooses the next point. Each energy is then a single point with a search for lower electronic states, magnetic ones included. The values in HSE06-D3(BJ), rev-vdW-DF2, RPBE and ωB97M-V are such single points on r²SCAN+rVV10's structures, and not those methods' own minima or saddles. RPBE has no dispersion term, so can put a state that dispersion binds, as it does a large adsorbed molecule, far too high.", "search": "Paths were searched with the potential PET-MAD (PET-MAD-S 1.6, learned from r²SCAN without spin), with D3(BJ) added. From 2 choices of reacting atoms it relaxed 106 poses with the bonds half made, tried to climb from 16 of them to saddles, and drove the bonds from 10 other starts, and found 21 paths, repeats included. The choices were of these sorts: AsH₂ goes to the In atom and H to the P atom; AsH₂ goes to the P atom and H to the In atom. 5 of the lowest paths were then tried in DFT. The record gives one that runs downhill from the gas if there is one, and otherwise the lowest, preferring those without side reactions. Each saddle has a negative curvature in DFT, and was followed down on both sides. A lower path, or another reaction altogether, may exist. Any barrier between the gas and the path's start wasn't searched for in DFT.", "zero_point_terms": "They are harmonic, from the vibrations of 10 atoms at and around the reacting bonds, with all the others held. Each is for r²SCAN+rVV10's own states, and needn't suit a method whose value is between others.", "warnings": "The optimiser's points go through the program's interface for dynamics, which can warn of a trajectory's energy whenever the search jumps to an unrelated structure. A real change of electronic state at a given structure shows against its single point, and is then listed as a doubt."}, "known_errors": ["This sort of step missed our check against measurements. Against 3 measured activation energies of hydrides' and HCl's sticking on Si(001) and Ge(001), with zero-point terms added and the lowest of our mechanisms for each, r²SCAN+rVV10 was off by 0.33 eV on average (98% of their mean size), and too low in each. On the same structures the error was 0.26 eV (77%) in HSE06-D3(BJ), 0.21 eV (62%) in rev-vdW-DF2, 0.19 eV (57%) in RPBE. An apparent activation energy of sticking is only a rough measure of the saddle's energy from the gas.", "In 94 random steps of this kind, a second search with two to four times the tries found a path more than 0.1 eV lower, or one with no barrier, in 6, where barriers averaged 1.0 eV. Six slower ones hadn't ended, and neither search can find a mechanism that wasn't among its routes.", "On our structures, mostly of non-metals, VASP's single points repeated 133 of r²SCAN+rVV10's barriers to 0.008 eV on average (1% of their mean size), and 159 reaction energies to 0.012 eV (1%). A finer k-mesh moved such values by under 0.01 eV on average (under 1%), and by 0.17 eV at most.", "Energies are electronic ones, extrapolated to no smearing, with no zero-point, thermal or entropy terms and no spin–orbit coupling. They hold for this slab and coverage, and the slab's size wasn't varied for this case."], "reacting_bonds": {"site_and_mechanism": "AsH₂ goes to the In atom and H to the P atom", "bonds_to_form": ["As103–In4", "H104–P13"], "bonds_to_break": ["As103–H104"]}, "outcome": "One saddle was found on the path.", "values": [{"quantity": "barrier", "definition": "The energy of the saddle less that of the path's start.", "eV": {"r²SCAN+rVV10": 0.85, "HSE06-D3(BJ)": 0.88, "rev-vdW-DF2": 0.84, "RPBE": 0.91, "ωB97M-V": 1.19}, "agreement": "The slab's 4 methods with dispersion span 0.35 eV, or 41% of r²SCAN+rVV10's value.", "zero_point_term_to_add_eV": {"r²SCAN+rVV10": -0.09}}, {"quantity": "saddle's energy from the gas", "definition": "The energy of the saddle less that of the reactants apart. It's negative where the saddle lies below the gas's level.", "eV": {"r²SCAN+rVV10": 0.47, "HSE06-D3(BJ)": 0.38, "rev-vdW-DF2": 0.54, "RPBE": 0.93, "ωB97M-V": 0.8}, "agreement": "The slab's 4 methods with dispersion agree on the sign, and span 0.42 eV, or 89% of r²SCAN+rVV10's value. RPBE, without dispersion, has the same sign as r²SCAN+rVV10.", "zero_point_term_to_add_eV": {"r²SCAN+rVV10": -0.05}}, {"quantity": "reverse barrier", "definition": "The energy of the saddle less that of the path's end.", "eV": {"r²SCAN+rVV10": 1.33, "HSE06-D3(BJ)": 1.38, "rev-vdW-DF2": 1.24, "RPBE": 1.38, "ωB97M-V": 1.66}, "agreement": "The slab's 4 methods with dispersion span 0.42 eV, or 32% of r²SCAN+rVV10's value.", "zero_point_term_to_add_eV": {"r²SCAN+rVV10": -0.09}}, {"quantity": "adsorption energy", "definition": "The energy of the path's start less that of the reactants apart. It's negative where the gas binds, before it reacts. Only places near the reacting sites were searched.", "eV": {"r²SCAN+rVV10": -0.39, "HSE06-D3(BJ)": -0.5, "rev-vdW-DF2": -0.3, "RPBE": 0.03, "ωB97M-V": -0.39}, "agreement": "The slab's 4 methods with dispersion agree on the sign, and span 0.20 eV, or 51% of r²SCAN+rVV10's value.", "zero_point_term_to_add_eV": {"r²SCAN+rVV10": 0.04}}, {"quantity": "reaction energy", "definition": "The energy of the path's end less that of the reactants apart. It's negative where the step releases energy. The product is the minimum in which this path ends, and may not be the lowest.", "eV": {"r²SCAN+rVV10": -0.86, "HSE06-D3(BJ)": -1.0, "rev-vdW-DF2": -0.7, "RPBE": -0.45, "ωB97M-V": -0.86}, "agreement": "The slab's 4 methods with dispersion agree on the sign, and span 0.30 eV, or 35% of r²SCAN+rVV10's value. RPBE, without dispersion, has the same sign as r²SCAN+rVV10.", "zero_point_term_to_add_eV": {"r²SCAN+rVV10": 0.04}}], "rate_constants": {"about": "log₁₀ of rates in s⁻¹ over one saddle at one site, by harmonic transition-state theory. Each takes its method's energies, and r²SCAN+rVV10's quantum vibrations of the atoms that the zero-point terms cover, with those under 50 cm⁻¹ raised to that. The spread is that of the methods with dispersion. It isn't the whole error, since tunnelling, other paths, anharmonic motion and the other atoms' entropy are left out. None is given where a barrier is too low for the theory, or from a molecule that the method binds by under 3kT. They haven't been checked against measurements, and aren't rates of growth or etching.", "tables": [{"of": "From the gas over the saddle. It's for a free site and an ideal gas at 1 Torr, and holds while adsorbed molecules mostly desorb again. None is given where they would mostly fill the site.", "rates": [{"celsius": 400, "log10_per_second": {"r²SCAN+rVV10": -0.9, "HSE06-D3(BJ)": -0.3, "rev-vdW-DF2": -1.5, "RPBE": -4.4, "ωB97M-V": -3.4}, "spread_in_decades": 3.1}, {"celsius": 550, "log10_per_second": {"r²SCAN+rVV10": -0.2, "HSE06-D3(BJ)": 0.3, "rev-vdW-DF2": -0.7, "RPBE": -3.1, "ωB97M-V": -2.3}, "spread_in_decades": 2.6}, {"celsius": 700, "log10_per_second": {"r²SCAN+rVV10": 0.3, "HSE06-D3(BJ)": 0.7, "rev-vdW-DF2": -0.1, "RPBE": -2.1, "ωB97M-V": -1.4}, "spread_in_decades": 2.1}]}, {"of": "From the path's start over the saddle. The molecule can desorb instead, so this doesn't rank gases by how readily they react.", "rates": [{"celsius": 400, "log10_per_second": {"r²SCAN+rVV10": 6.3, "HSE06-D3(BJ)": 6.1, "rev-vdW-DF2": 6.4, "RPBE": null, "ωB97M-V": 3.8}, "spread_in_decades": 2.6}, {"celsius": 550, "log10_per_second": {"r²SCAN+rVV10": 7.4, "HSE06-D3(BJ)": 7.2, "rev-vdW-DF2": 7.5, "RPBE": null, "ωB97M-V": 5.3}, "spread_in_decades": 2.2}, {"celsius": 700, "log10_per_second": {"r²SCAN+rVV10": 8.2, "HSE06-D3(BJ)": 8.0, "rev-vdW-DF2": 8.2, "RPBE": null, "ωB97M-V": 6.4}, "spread_in_decades": 1.8}]}, {"of": "Backwards from the path's end over the saddle.", "rates": [{"celsius": 400, "log10_per_second": {"r²SCAN+rVV10": 3.2, "HSE06-D3(BJ)": 2.8, "rev-vdW-DF2": 3.9, "RPBE": 2.8, "ωB97M-V": 0.7}, "spread_in_decades": 3.2}, {"celsius": 550, "log10_per_second": {"r²SCAN+rVV10": 4.9, "HSE06-D3(BJ)": 4.6, "rev-vdW-DF2": 5.5, "RPBE": 4.6, "ωB97M-V": 2.9}, "spread_in_decades": 2.6}, {"celsius": 700, "log10_per_second": {"r²SCAN+rVV10": 6.1, "HSE06-D3(BJ)": 5.9, "rev-vdW-DF2": 6.6, "RPBE": 5.9, "ωB97M-V": 4.4}, "spread_in_decades": 2.2}]}]}, "states": {"about": "All of these are r²SCAN+rVV10's, unless a key names another method. An atom's number is its place in the cell, and a bonded neighbour is any atom within about 1.3 times the sum of the covalent radii, which at a saddle can be a mere contact. Energies count from the surface before the step, with any arriving gas far away. An imaginary wavenumber is from DFT's curvature along a direction that the optimiser's model gave, so its size is a lower limit. Stiff vibrations are the harmonic ones above 1300 cm⁻¹, of the atoms around the reacting bonds alone. A slab's gap and edges are those of the whole thin slab at its k-points, surface states and underside included, so they aren't the material's own. Those points omit Γ, so they can overstate even the slab's gap, and serve only to compare states. Where a molecule has no bound empty level, its LUMO is a state of its box. The dipole is the whole cell's, and is positive where its positive end is on top.", "in_order": [{"state": "the surface before the step", "is": "a minimum", "bonded_neighbours_Å": {"In4": "P13 2.50, P17 2.50, P14 2.59", "P13": "In3 2.50, In4 2.50, In25 2.60"}, "bader_charges_e": {"In4": 0.82, "P13": -0.75}, "gap_eV": {"r²SCAN+rVV10": 1.49, "HSE06-D3(BJ)": 1.88}, "band_edges_from_the_vacuum_eV": {"r²SCAN+rVV10": {"highest_filled": -4.51, "lowest_empty": -3.02}, "HSE06-D3(BJ)": {"highest_filled": -4.69, "lowest_empty": -2.81}}, "dipole_e_Å": 0.15}, {"state": "the arriving gas", "is": "a molecule of AsH₃", "lengths_Å": {"As103–H104": 1.52}, "stiff_vibrations_per_cm": [2189, 2204, 2204], "bonded_neighbours_Å": {"As103": "H106 1.52, H105 1.52, H104 1.52", "H104": "As103 1.52"}, "bader_charges_e": {"As103": 0.75, "H104": -0.25}, "homo_lumo_gap_eV": {"r²SCAN+rVV10": 6.79, "HSE06-D3(BJ)": 6.85}}, {"state": "the path's start", "is": "a minimum", "energy_eV": -0.39, "lengths_Å": {"As103–In4": 2.99, "H104–P13": 3.78, "As103–H104": 1.51}, "stiff_vibrations_per_cm": [2184, 2221, 2237], "bonded_neighbours_Å": {"In4": "P17 2.51, P13 2.52, P14 2.60, As103 2.99", "P13": "In3 2.49, In4 2.52, In25 2.58", "As103": "H104 1.51, H106 1.51, H105 1.52, In4 2.99", "H104": "As103 1.51"}, "bader_charges_e": {"In4": 0.86, "P13": -0.78, "As103": 0.73, "H104": -0.22, "sum over the atoms from the gas": 0.06}, "gap_eV": {"r²SCAN+rVV10": 1.5, "HSE06-D3(BJ)": 1.88}, "dipole_e_Å": 0.46}, {"state": "the saddle", "is": "a saddle", "energy_eV": 0.47, "lengths_Å": {"As103–In4": 2.76, "H104–P13": 1.72, "As103–H104": 1.81}, "angles_deg": {"H104–As103–In4": 75, "As103–H104–P13": 126}, "imaginary_wavenumber_per_cm": 801, "stiff_vibrations_per_cm": [2102, 2209], "bonded_neighbours_Å": {"In4": "P17 2.51, P13 2.57, P14 2.60, As103 2.76", "P13": "H104 1.72, In3 2.50, In4 2.57, In25 2.58", "As103": "H106 1.51, H105 1.52, H104 1.81, In4 2.76", "H104": "P13 1.72, As103 1.81"}, "bader_charges_e": {"In4": 0.88, "P13": -0.73, "As103": 0.29, "H104": 0.02, "sum over the atoms from the gas": -0.17}, "gap_eV": {"r²SCAN+rVV10": 1.51, "HSE06-D3(BJ)": 1.9}, "dipole_e_Å": 0.12}, {"state": "the path's end", "is": "a minimum", "energy_eV": -0.86, "lengths_Å": {"As103–In4": 2.63, "H104–P13": 1.42, "As103–H104": 4.27}, "stiff_vibrations_per_cm": [2148, 2167, 2367], "bonded_neighbours_Å": {"In4": "P17 2.55, P14 2.61, P13 2.62, As103 2.63", "P13": "H104 1.42, In3 2.51, In25 2.57, In4 2.62", "As103": "H105 1.52, H106 1.52, In4 2.63", "H104": "P13 1.42"}, "bader_charges_e": {"In4": 0.89, "P13": -0.17, "As103": 0.23, "H104": -0.45, "sum over the atoms from the gas": -0.74}, "gap_eV": {"r²SCAN+rVV10": 1.51, "HSE06-D3(BJ)": 1.9}, "dipole_e_Å": -0.13}]}, "structures": {"about": "Positions in Å of the reacting groups and the atoms that hold them, with the vacuum along +z. The slab is periodic in its plane, so two bonded atoms may be printed a cell apart. The minima and saddles are r²SCAN+rVV10's.", "the path's start": "In3 13.13 2.24 17.78; In4 9.78 4.16 17.90; P13 10.67 1.81 17.69; P14 7.20 4.16 17.60; P17 10.67 6.51 17.73; In25 10.80 2.05 15.13; As103 9.46 3.50 20.79; H104 8.64 2.24 20.85; H105 8.85 4.14 22.02; H106 10.65 2.92 21.51", "the saddle": "In3 13.21 2.24 17.79; In4 9.75 4.24 18.11; P13 10.75 1.92 17.60; P14 7.20 4.18 17.59; P17 10.68 6.54 17.76; In25 10.78 2.04 15.02; As103 9.76 2.78 20.45; H104 10.13 1.58 19.16; H105 9.11 2.77 21.83; H106 11.18 2.92 20.94", "the path's end": "In3 13.34 2.20 17.82; In4 9.62 4.33 18.51; P13 10.84 2.22 17.55; P14 7.18 4.17 17.60; P17 10.66 6.52 17.75; In25 10.79 2.07 14.99; As103 9.49 3.82 21.09; H104 10.38 0.97 18.04; H105 9.23 5.29 21.39; H106 10.99 4.03 21.22"}, "run_times": ["relaxations with the learned potential PET-MAD and D3(BJ) (102 atoms): 43 s on 8 vCPUs (AMD EPYC).", "search for the step's paths with the learned potential PET-MAD and D3(BJ) (106 atoms): 906 s on 16 vCPUs (AMD EPYC).", "r²SCAN+rVV10 relaxation in our DFT code, with the learned potential PET-MAD choosing the steps, 4 runs (102 to 106 atoms): 49 to 501 s each on 16 vCPUs (AMD EPYC, Intel Xeon).", "r²SCAN+rVV10 single point in our DFT code, with a search for lower electronic states, 7 runs (102 to 106 atoms): 159 to 371 s each on 16 vCPUs (AMD EPYC, Intel Xeon 6975P-C).", "r²SCAN+rVV10 relaxation of a molecule in our DFT code, with the learned potential PET-MAD choosing the steps (4 atoms): 14 s on 8 vCPUs (AMD EPYC).", "r²SCAN+rVV10 single point of a molecule in our DFT code, with a search for lower electronic states (4 atoms): 15 s on 8 vCPUs (AMD EPYC).", "r²SCAN+rVV10 search for saddles and their ends in our DFT code, with the learned potential PET-MAD choosing the steps (106 atoms): 4,301 s on 16 vCPUs (Intel Xeon).", "rev-vdW-DF2 single point of a molecule in our DFT code, with a search for lower electronic states (4 atoms): 11 s on 8 vCPUs (AMD EPYC).", "RPBE single point of a molecule in our DFT code, with a search for lower electronic states (4 atoms): 7 s on 8 vCPUs (AMD EPYC).", "HSE06-D3(BJ) single point of a molecule in our DFT code, with a search for lower electronic states (4 atoms): 12 s on 8 vCPUs (AMD EPYC).", "ωB97M-V single point of a molecule in our DFT code, with a search for lower electronic states (4 atoms): 36 s on 8 vCPUs (AMD EPYC).", "rev-vdW-DF2 single point in our DFT code, with a search for lower electronic states (102 atoms): 98 s on 16 vCPUs (AMD EPYC).", "RPBE single point in our DFT code, with a search for lower electronic states (102 atoms): 91 s on 16 vCPUs (AMD EPYC).", "HSE06-D3(BJ) single point in our DFT code, with a search for lower electronic states (102 atoms): 28 s on one H200.", "ωB97M-V single point in our DFT code, with a search for lower electronic states (102 atoms): 105 s on one H200.", "rev-vdW-DF2 single points on 3 structures in our DFT code, with a search for lower electronic states (106 atoms): 1,497 s on 16 vCPUs (Intel Xeon).", "RPBE single points on 3 structures in our DFT code, with a search for lower electronic states (106 atoms): 425 s on 16 vCPUs (AMD EPYC).", "HSE06-D3(BJ) single points on 3 structures in our DFT code, with a search for lower electronic states (106 atoms): 93 s on one H100.", "ωB97M-V single points on 3 structures in our DFT code, with a search for lower electronic states (106 atoms): 389 s on one H100.", "r²SCAN+rVV10 force constants by finite differences in our DFT code, 4 runs (102 to 106 atoms): 668 to 2,368 s each on 16 vCPUs (AMD EPYC, Intel Xeon).", "r²SCAN+rVV10 force constants by finite differences in our DFT code (4 atoms): 38 s on 8 vCPUs (AMD EPYC)."]}